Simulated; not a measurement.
{"formula": "NbIn", "space_group": "I4/mmm", "property": "optical response and colour of a metal", "method": {"name": "r²SCAN", "program": "dft", "known_error": "In our tests on 21 metals, its reflectance near 633 nm missed the measured one by 4 percentage points in the median, but by 19 to 28 in copper, TiN and AuAl₂, and in an earlier test by 38 in VN."}, "notes": ["The spectrum is that of independent particles, without local fields or spin–orbit coupling. The free electrons' damping isn't calculated, but taken as 0.1 eV. The transitions between bands are smeared by 0.1 eV, and their lifetimes, which would smooth peaks and dips, are left out.", "A reflectance is a flat surface's at normal incidence, and the colour is that of its mirror reflection in daylight. They and ε are means over polarisations. The film is free-standing and has that mean ε, and the sunlight is AM1.5G. The sphere is far smaller than the wavelength, and a value for a range is a mean over photon energy. The dip is the lowest clear local minimum from 390 to 750 nm, and its place is only rough.", "The lowest plasmon is taken as the first energy at which ε₁ rises through zero with an ε₂ under 2, or under 5 if that zero is sharp. The strongest peak of energy loss can lie far higher. Over 8 eV ε₁ often grazes zero, so the plasmon can be many eV wide, and another zero could have counted. Its energy hasn't been tested against measurement."], "values": {"unscreened_plasma_energy_of_free_electrons_eV": 3.5, "least_unscreened_plasma_energy_over_polarisations_eV": 2.84, "polarisation_of_plasmon_and_onset": "along c", "lowest_plasmon_eV": 14.41, "interband_onset_eV": null, "reflectance_percent": {"450 nm": 55, "550 nm": 52, "633 nm": 55, "650 nm": 54}, "permittivity_at_633_nm": {"ε1": 8.6, "ε2": 26}, "dip_in_reflectance": {"wavelength_nm": 520, "reflectance_percent": 52}, "interband_ε2": {"0.5 eV": 22, "0.75 eV": 24, "1 eV": 29, "1.25 eV": 26, "1.5 eV": 26, "2 eV": 26, "3 eV": 23, "5 eV": 10}, "colour_CIELAB": {"L*": 78, "a*": 2, "b*": -1, "C*": 3}, "sunlight_absorbed_by_an_opaque_piece_percent": 45, "daylight_through_a_10_nm_film_percent": 18, "width_of_hyperbolic_range_eV": 0.0, "absorption_of_a_small_sphere_in_water_um2_per_um3": {"400 to 700 nm": 9.9, "700 to 1350 nm": 4.1}, "mean_interband_ε2_from_800_to_2500_nm": 26}, "structure": {"cell": {"a": 9.988, "c": 3.418}, "sites": [["Nb", "8i", 0.3428, 0, 0], ["In", "8h", 0.3414, 0.3414, 0]], "relaxed_in": "r²SCAN", "starting_structure": "a calculated one from the Alexandria database"}, "ground_state": {"method": "r²SCAN", "program": "dft", "energy_above_hull_meV_per_atom": 61, "magnetic_order": "none"}, "notes_on_the_results": {"notes": ["The free electrons' plasma energy is 3.50 eV (2.8 across c and 4.5 along c). The plasmon is given for light polarised along c, where the crystal conducts best. That polarisation's ε₁ first rises through zero at 0.72 eV, but with an ε₂ of 32 that is too damped to count as a plasmon. The lowest zero that is sharp, or has little loss, is the plasmon at 14.41 eV.", "Up to 8 eV, the mean ε₂ of the transitions between bands has a local peak of 29 at 1.0 eV. For light polarised along c, the ε₂ of the transitions between bands is already over 1 at 0.3 eV, the lowest energy that is looked at, so no onset is given. A clear window, in which it stays under 1 just above the plasmon, is looked for only where the plasmon lies under 5 eV.", "The absorption of a small sphere of it in water has no strong, clear peak between 0.5 and 5 eV, but rises to 50 μm² per μm³ by 5 eV. The sphere's plasmon needs ε₁ near −3.5 and a small ε₂.", "From 3.09 eV to 3.81 eV, ε₁ is negative for one polarisation and positive for another, and that is the widest of several such stretches. But to count as hyperbolic it has to be larger in size than ε₂ in both, and no such range is 0.05 eV wide. Within that stretch it comes nearest at 3.53 eV, where ε is −2.5 + 21i across c and 2.1 + 18i along c."]}, "run_times": {"this_property": ["r²SCAN single point with independent-particle optics (8 atoms, 375 k-points, 122 bands, k·p interpolation between the k-points): 82 s on 4 vCPUs (AMD EPYC)."]}}